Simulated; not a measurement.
{"formula": "BaGeReO6", "space_group": "P312", "property": "relaxed structure and formation energy", "method": {"name": "r²SCAN", "program": "dft", "known_error": "On oxides and halides in our tests, it missed measured formation enthalpies by 0.07 eV per atom and volumes by 1% on average. Its competing phases and elements may have used any of our builds. Put on one zero, their energies agreed within 0.13 meV per atom in nine of ten, but about one magnetic run in fifty ended in another state."}, "notes": ["A learned potential took the relaxation's first steps, and DFT finished it. No distortion of lower symmetry was looked for, except any that an order of spins or orbitals brings, so the crystal may be unstable against one.", "The values with spin–orbit coupling rest on a further run, with no atom moved and the spins started along c. All the others leave it out.", "The hull is built from a list of measured and predicted phases of these elements, in the same method. Most of those were relaxed by a learned potential and then loosely by DFT, which in a few left the potential's cell as it was.", "In our tests the cohesive energies of 22 transition metals missed by 0.4 eV per atom on average, and a compound carries its elements' errors in proportion.", "Our list of phases has no other structure of this formula, so none was compared.", "Its gap is called direct or indirect in the zone of the magnetic cell, which is twice as large as the crystal's primitive cell and folds its bands.", "With spin–orbit coupling a gap in r²SCAN is usually too narrow, so it needn't be nearer the real one than the gap without.", "The magnetic orders were compared without spin–orbit coupling, which is strong on Re, and can change which is lowest.", "r²SCAN can choose the wrong magnetic order, or give one to a crystal that really has none."], "caution": "Some of these results are doubtful; see the notes after them.", "structure": {"cell": {"a": 5.16, "c": 5.659}, "sites": [["Ba", "1a", 0, 0, 0], ["Ge", "1d", "1/3", "2/3", 0.5], ["Re", "1f", "2/3", "1/3", 0.5], ["O", "6l", 0.405, -0.0019, 0.308]], "relaxed_in": "r²SCAN", "before_relaxation": {"source": "a calculated one from the Alexandria database", "space_group": "P312", "cell": {"a": 5.24, "c": 5.724}, "sites": [["Ba", "1a", 0, 0, 0], ["Ge", "1d", "1/3", "2/3", 0.5], ["Re", "1f", "2/3", "1/3", 0.5], ["O", "6l", 0.4052, 0.0006, 0.3074]]}}, "values": {"formation_energy_eV_per_atom": -2.161, "energy_above_hull_meV_per_atom": 56, "cohesive_energy_eV_per_atom": 5.55, "band_gap_eV": 0.82, "gap_is_direct": false, "least_direct_gap_eV": 1.0, "density_g_per_cm3": 6.26, "volume_Å3_per_atom": 14.5, "magnetic_order": "antiferromagnetic", "kind_of_order_is_decided_in_this_method": false, "net_moment_μB_per_formula_unit": 0.0, "formation_energy_with_spin_orbit_eV_per_atom": -2.154, "band_gap_with_spin_orbit_eV": 0.67, "dimensions_of_bonding": 3, "is_polar": false, "nearest_neighbours_Å": {"Ge–O": 1.9, "Re–O": 1.91, "Ba–O": 2.73}, "neighbours": {"Ba": "6 O at 2.73 Å [BaO₆ octahedron, angles 83 to 97°; 6 more O at 3.53 Å]", "Ge": "6 O at 1.90 Å [GeO₆ octahedron, angles 78 to 105°]", "Re": "6 O at 1.91 Å [ReO₆ octahedron, angles 77 to 105°]", "O": "1 Ge at 1.90 Å, 1 Re at 1.91 Å (Ge–O–Re 103°) and 1 Ba at 2.73 Å"}, "shortest_distances_of_other_pairs_Å": {"Ge–Re": 2.98}, "lowest_mixture_of_other_formulas": [{"formula": "BaRe2O8", "space_group": "P31m", "share_of_atoms": 0.524, "formation_energy_eV_per_atom": -2.205, "structure_is_by_analogy": true}, {"formula": "BaGeO3", "space_group": "C2/c", "share_of_atoms": 0.238, "formation_energy_eV_per_atom": -2.502, "structure_is_from": "OQMD"}, {"formula": "BaGe4O9", "space_group": "P321", "share_of_atoms": 0.222, "formation_energy_eV_per_atom": -2.097, "structure_is_from": "the Materials Project"}, {"formula": "Re", "share_of_atoms": 0.016}], "energy_above_that_mixture_meV_per_atom": 56}, "notes_on_the_results": {"notes": ["Through its 6 O, Ba shares corners with 6 Ge and 6 Re. Through its 6 O, Ge shares edges with 3 Re, and corners with 6 Ba. Through its 6 O, Re shares edges with 3 Ge, and corners with 6 Ba.", "The formation energy is relative to bcc Ba, diamond Ge, hcp Re and O₂ molecules.", "The magnetic order is undecided, since the states that were compared may fill their orbitals differently.", "Without a U, the gap in r²SCAN of a compound with moments on an open d shell can be several times too narrow."]}, "run_times": {"relaxation_and_ground_state": ["The learned potential PET-MAD, first guess at the structure, which DFT may not use (9 atoms): 17 s on 4 vCPUs (AMD EPYC).", "r²SCAN single point, 9 runs: from 8 s (9 atoms, 5×5×5 k-mesh, light settings) to 32 s (9 atoms, 8×8×8 k-mesh, spin-polarised) on 4 vCPUs (Intel Xeon), summing to 2.7 min.", "r²SCAN single point, 3 runs (18 atoms, spin-polarised): from 19 s (96 k-points, light settings) to 40 s (90 k-points, light settings) on 16 vCPUs (Intel Xeon), summing to 80 s.", "r²SCAN relaxation, 2 runs (spin-polarised): 11 s (9 atoms, 150 k-points, 7 steps) and 14 s (18 atoms, 80 k-points, 5 steps) on 16 vCPUs (Intel Xeon).", "r²SCAN single point with band energies, 4 runs (18 atoms, spin-polarised): from 12 s (45 k-points, bands at 12 k-points) to 64 s (147 k-points, bands at 158 k-points) on 16 vCPUs, summing to 2.2 min.", "r²SCAN+SOC single point with band energies, 2 runs (18 atoms, 45 k-points): 19 s (bands at 12 k-points) and 31 s (with a search for the band edges over many further k-points) on 16 vCPUs (Intel Xeon).", "Together these used 88 vCPU-minutes."]}}